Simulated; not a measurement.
{"formula": "WTe2", "space_group": "P6_3/mmc", "property": "phonon-limited carrier mobility", "of": {"carriers": "holes"}, "method": {"name": "Iterated Boltzmann equation with all phonons and electron–phonon matrix elements in PBEsol at the structure given, dipoles and quadrupoles included, on bands that our own script fitted to HSE06's, with spin–orbit coupling in the bands but not in the permittivities", "program": "ABINIT 10.8.3, and our DFT code for HSE06's bands", "known_error": "It leaves out defects, dopants and two-phonon scattering, and in our tests on ten mobilities it gave 0.7 to 3.2 times the measured value, and typically 1.7 times. None of those ten was across layers, where GaSe's electrons got 5 to 6.5 times their measured mobility."}, "notes": ["The conductivity mass is the harmonic mean over three axes.", "Values without an axis are means over directions.", "The phonon that bends the layers is hard to interpolate, and our own script may have corrected it, which moved that phonon by 15 to 27% in two tests.", "The acoustic phonons' share is that of the resistivity's mean over directions, on the coarser mesh of wavevectors.", "The remaining notes are on the crystal's structure and ground state.", "A real form can lie above another if it is made at high pressure or temperature. DFT can also misrank two forms, as r²SCAN puts rutile above anatase, and hcp Co above bcc.", "Without spin–orbit coupling, a narrow gap in r²SCAN+rVV10 of a compound of Sb, Te, Hg or Tl can be too wide as well as too narrow.", "With spin–orbit coupling a gap in r²SCAN+rVV10 is usually too narrow, so it needn't be nearer the real one than the gap without."], "caution": "Some of these results are doubtful; see the notes after them.", "structure": {"cell": {"a": 3.539, "c": 14.211}, "sites": [["W", "2c", "1/3", "2/3", 0.25], ["Te", "4f", "1/3", "2/3", 0.6234]], "relaxed_in": "r²SCAN+rVV10", "starting_structure": "a calculated one from the Materials Project"}, "values": {"drift_mobility_300K_cm2_per_V_s": 670, "drift_mobility_by_axis_300K_cm2_per_V_s": {"a": 920, "c": 180}, "weighted_mobility_300K_cm2_per_V_s": 530, "diffusion_coefficient_300K_cm2_per_s": 17, "momentum_relaxation_time_300K_fs": 170, "acoustic_branches_share_of_resistance_to_nearest_5_percent": 15, "conductivity_mass_300K_in_electron_masses": 0.45, "conductivity_mass_by_axis_300K_in_electron_masses": {"a": 0.32, "c": 3.1}, "density_of_states_mass_of_all_valleys_300K_in_electron_masses": 0.86, "effective_density_of_states_300K_1e19_per_cm3": 2.0, "modelled_seebeck_coefficient_at_1e18_per_cm3_300K_microvolt_per_K": 420, "modelled_highest_power_factor_300K_microwatt_per_cm_K2": 54, "electronic_permittivity": 13.9, "static_permittivity": 14.7, "highest_phonon_energy_meV": 30}, "ground_state": {"method": "r²SCAN+rVV10", "program": "our DFT code", "energy_above_hull_meV_per_atom": 30, "magnetic_order": "none"}, "notes_on_the_results": {"notes": ["The holes lie in two valleys at K. The band's next maximum is 0.15 eV further from the gap, in one valley at Γ.", "The permittivities are PBEsol's, with its gap widened by 0.33 eV, as much as HSE06 widens it between PBEsol's edges. 1/ε∞ − 1/ε₀, together with the polar phonons' energy, sets how strongly those of long wavelength scatter. At shorter wavelengths the scattering keeps more of PBEsol's own screening.", "The Seebeck coefficient and the power factor are from a model with these carriers alone, in which the conductivity is a power of the energy, fitted to the Boltzmann equation's solution. The power factor is the highest within the doping that the model covers, at about 2 × 10¹⁹ per cm³. The model leaves out scattering by dopants, screening by their carriers, and phonon drag. In our tests on 19 samples of seven crystals, within the doping that it covers, it gave 0.3 to 1.4 times the measured Seebeck coefficients, and typically 0.8 times. It gave 1.2 to 6 times four measured power factors.", "With PBEsol's own bands (conductivity mass 0.53 mₑ) and electronic permittivity (15.3), the mobility would be about 0.85 times as high. With a third as many wavevectors for the carriers, the mobility is 8% higher, so a finer mesh would probably lower it further. That is for the mean. The coarser mesh gives 1,000 in the basal plane and 180 along c.", "The remaining notes are on the crystal's structure and ground state.", "The crystal lies 30 meV per atom above another structure of this formula, one from the Materials Project in space group Pmn2_1."]}, "run_times": {"this_property": ["ABINIT, PBEsol search for band valleys with its ground state (6 atoms, bands with spin–orbit coupling): 7.5 min on 32 vCPUs (AMD EPYC).", "ABINIT, PBEsol DFPT electron–phonon coupling with its ground state and iterative Boltzmann mobilities (6 atoms, 50-point q-mesh, k-meshes up to 76×76×6 near the band edge, bands with spin–orbit coupling): 63 min on 60 vCPUs (AMD EPYC)."]}}